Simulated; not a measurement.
{"formula": "AgHg2AlS4", "space_group": "I-42m", "property": "refractive index and optical absorption", "method": {"name": "r²SCAN by independent particles, moved to HSE06's gap, without excitons, local fields, phonons or spin–orbit coupling", "program": "dft", "known_error": "In our tests on 54 crystals with direct gaps over 1.2 eV, it missed the refractive index measured below the gap by 3% on average, while Abbe numbers were about a quarter too high, and absorption near the edge was often only half the measured."}, "notes": ["If p, d or f levels of Hg form a band edge, spin–orbit coupling mixes them, which can shrink the spread between polarisations.", "The onsets share the error of HSE06's gap. In our tests on 80 compounds of Cu or Ag, HSE06 missed the measured gap by 0.35 eV on average, and was usually too narrow.", "The remaining notes are on the crystal's structure and ground state.", "r²SCAN puts Cu's and Ag's filled d levels too high, so such a compound's gap is typically 0.6 to 1.1 eV too narrow, and can close."], "values": {"refractive_index_at_long_wavelengths": 2.53, "electronic_permittivity": 6.39, "refractive_index_at_589_nm": 2.76, "refractive_index_at_589_nm_by_polarisation": {"across c": 2.78, "along c": 2.73}, "birefringence_at_long_wavelengths": 0.004, "birefringence_at_589_nm": 0.048, "abbe_number": null, "onset_of_direct_absorption_at_1_per_μm_eV": 1.66, "onset_above_band_gap_eV": 0.1, "onset_of_direct_absorption_at_10_per_μm_eV": 2.93, "direct_absorption_at_589_nm_per_μm": 5.3, "efficiency_of_an_ideal_solar_cell_0.5_μm_thick_by_direct_absorption_percent": 28.1}, "structure": {"cell": {"a": 5.837, "c": 11.054}, "sites": [["Ag", "2a", 0, 0, 0], ["Hg", "4d", 0, 0.5, 0.25], ["Al", "2b", 0, 0, 0.5], ["S", "8i", 0.2283, 0.2283, 0.3865]], "relaxed_in": "r²SCAN", "starting_structure": "a calculated one, made by putting other elements into a structure from the Materials Project or the Crystallography Open Database and relaxing it with the learned potential PET-OMat"}, "ground_state": {"method": "r²SCAN", "program": "dft", "energy_above_hull_meV_per_atom": 22, "magnetic_order": "none"}, "notes_on_the_results": {"notes": ["Every transition is moved up by 0.66 eV, which makes the least direct gap 1.57 eV, as in HSE06. That is also its band gap, to within 0.02 eV.", "The transition across r²SCAN's least direct gap, at Γ, is allowed: its Kane energy 2|p|²/m is 1.7 eV, as a mean over polarisations (0.00 across c and 5.0 along c). Another strong transition lies only 0.13 eV higher, and isn't counted.", "Some polarisation reaches 1 per μm at 1.59 eV, and at 1.71 eV all of them do, a spread of 0.13 eV. By axis, it is first reached at 1.71 eV across c and 1.59 eV along c.", "Up to 9 eV, the mean ε₂, smoothed, has peaks of 4.9 at 3.4 eV, 5.5 at 4.3 eV, 5.4 at 5.7 eV and 7.8 at 7.9 eV.", "Light of 589 nm lies above the direct gap, so the index there is the real part of a complex one, which we haven't tested and which can change fast with the wavelength. The mean index doesn't rise from 656 nm to 486, where it is 2.79 and 2.78, so it has no Abbe number.", "Sunlight (AM1.5G) offers 26.7 mA/cm² above the band gap of 1.57 eV, of which a film 500 nm thick on a mirror, with no reflection at its front, absorbs 24.1. With only the radiative loss of a perfect absorber with that gap, a film's efficiency would be 28.1%."]}, "run_times": {"this_property": ["HSE06 single point with band energies (8 atoms, 75 k-points, bands at 2 k-points): 50 s on 16 vCPUs (AMD EPYC).", "r²SCAN single point with independent-particle optics, 2 runs (8 atoms, 200 k-points): 11 s (1 k-point for the optics, 13 empty bands) and 2.4 min (36 empty bands) on 4 vCPUs (AMD EPYC).", "Together these used 23 vCPU-minutes."]}}